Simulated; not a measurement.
{"formula": "Tl3Br5Cl", "space_group": "C2/m", "property": "orbital make-up of the electronic states", "method": {"name": "r²SCAN+rVV10, with Löwdin's projections of the states", "program": "our DFT code", "known_error": "In our tests on 61 crystals, our DFT code and VASP agreed within 0.05 eV on a centre and 1 point on a share nine times in ten, but another choice of orbitals often changes a share by 10 to 60% of itself, and typically moves a centre by 0.1 eV, or by 0.3 for an early metal's d and 0.7 for a metal's p."}, "notes": ["Our DFT code projects the states on free atoms' orbitals, made orthogonal by Löwdin's method, and our own script averages over energy, so counts and shares are approximate.", "A shell's centre is the mean energy of the middle 80% of its filled states, over all its element's atoms, and its marks are the means around their 10% and 90% points. Its count includes its share of the bonds, so a formally empty shell has one too.", "Energies are from the valence-band top, and states are counted down to −17 eV. A shell may have gaps between its marks, so its centre is a mean and needn't be a level. Weight in a distant band can pull a mark far out, and the centre too.", "The shares of the highest filled and the lowest empty state are means over any states that are degenerate with them. Those within 0.3 eV can differ, since a flatter band nearby can outweigh that state.", "The rest of the states lies in shells that aren't named, such as most elements' outer s, or in no orbital, as between the atoms.", "These states are calculated without spin–orbit coupling, which would split Br 4p and Tl 6p."], "caution": "The crystal's structure or ground state is in some doubt; see the notes after the results.", "structure": {"cell": {"a": 10.075, "b": 10.48, "c": 12.352, "beta": 114.29}, "sites": [["Tl", "2a", 0, 0, 0], ["Tl", "2d", 0, 0.5, 0.5], ["Tl", "4i", -0.008, 0, 0.3276], ["Tl", "4i", 0.5001, 0, 0.8401], ["Br", "4g", 0, 0.2489, 0], ["Br", "4i", 0.217, 0, 0.5726], ["Br", "4i", 0.2159, 0, 0.2365], ["Br", "8j", 0.0013, 0.2468, 0.6697], ["Cl", "4i", 0.2061, 0, 0.9048]], "relaxed_in": "r²SCAN+rVV10", "starting_structure": "a calculated one from the Alexandria database"}, "values": {"filled_shells": {"Tl 6s": {"electrons_per_atom": 1.5, "centre_eV": -4.44, "lower_mark_eV": -7.2, "upper_mark_eV": -0.9}, "Tl 6p": {"electrons_per_atom": 1.1, "centre_eV": null, "lower_mark_eV": null, "upper_mark_eV": -1.4}, "Br 4p": {"electrons_per_atom": 5.3, "centre_eV": -1.42, "lower_mark_eV": -3.7, "upper_mark_eV": -0.4}, "Cl 3p": {"electrons_per_atom": 5.4, "centre_eV": -1.94, "lower_mark_eV": -4.0, "upper_mark_eV": -0.8}}, "shares_within_0.3_eV_of_the_valence_band_top_percent": {"Br 4p": 90, "Tl 6s": 6, "Cl 3p": 3, "Tl 6p": 1, "the rest": 1}, "shares_within_0.3_eV_of_the_conduction_band_bottom_percent": {"Br 4p": 35, "Tl 6s": 34, "Tl 6p": 18, "Cl 3p": 6, "the rest": 7}, "shares_of_the_highest_filled_state_percent": {"Br 4p": 97, "Cl 3p": 3}, "shares_of_the_lowest_empty_state_percent": {"Tl 6s": 33, "Br 4p": 30, "Tl 6p": 23, "Cl 3p": 5, "the rest": 9}}, "ground_state": {"method": "r²SCAN+rVV10", "program": "our DFT code", "energy_above_hull_meV_per_atom": 59, "magnetic_order": "none"}, "notes_on_the_results": {"notes": ["Part of Tl 6p lies far down, among the s bands, which pull its lower mark down to −14.2 eV, and can pull its centre too, which comes out at −5.61 eV, so neither is given as a value.", "The remaining notes are on the crystal's structure and ground state.", "The crystal's relaxation moved far from the starting structure.", "At its size, the gap in r²SCAN+rVV10 is typically 20 to 40% too narrow, by our tests, and can be under half the real one."]}, "run_times": {"this_property": ["Our DFT code, r²SCAN+rVV10 single point with density of states (18 atoms, 48 k-points, 320-point k-mesh for the density of states): 61 s on 16 vCPUs (Intel Xeon)."]}}